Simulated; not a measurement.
{"formula": "InAsS4", "space_group": "I-4", "property": "Bader charges", "method": {"name": "r²SCAN+rVV10, with Bader's analysis of the density", "program": "our DFT code", "known_error": "In our tests on over 100 crystals, our DFT code's and VASP's mean charges of an element differed by 0.01 e in the median, and by about 0.3 e at most, in perchlorates, where our DFT code's match a calculation with all the electrons."}, "notes": ["A Bader charge is not an oxidation state: in a salt it's usually smaller, and in an alloy it also counts how the atoms share the space.", "Our own script averages the atoms' charges, and gives any maximum of the density on a bond between two like atoms of a non-metal or metalloid to those atoms.", "The remaining notes are on the crystal's structure and ground state.", "The gap in r²SCAN+rVV10 is typically 20 to 30% too narrow, by our tests."], "values": {"mean_charges_e": {"In": 1.34, "As": 1.18, "S": -0.63}, "mean_basin_volumes_Å3": {"In": 18.7, "As": 14.1, "S": 29.7}}, "structure": {"cell": {"a": 5.703, "c": 9.33}, "sites": [["In", "2a", 0, 0, 0], ["As", "2c", 0, 0.5, 0.25], ["S", "8g", 0.2063, 0.2518, 0.3744]], "relaxed_in": "r²SCAN+rVV10", "starting_structure": "a calculated one from the Alexandria database"}, "ground_state": {"method": "r²SCAN+rVV10", "program": "our DFT code", "energy_above_hull_meV_per_atom": 84, "magnetic_order": "none"}, "run_times": {"this_property": ["Our DFT code, r²SCAN+rVV10 single point with Bader charges (6 atoms, 245 k-points): 18 s on 4 vCPUs (AMD EPYC)."]}}